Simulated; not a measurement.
{"formula": "BaV2O5(SeO3)", "space_group": "Pnma", "property": "the paramagnet's gap, local moments and mass enhancement, from its d electrons' repulsion", "method": {"name": "DFT+DMFT, starting from the crystal as relaxed in r²SCAN", "program": "w2dynamics 1.1.5; Quantum ESPRESSO 7.5; TRIQS 4.0.2", "settings": {"double_counting": "following", "bands": "pbesol", "kelvin": 600, "anion_u": true}, "run_in": "PBEsol+DMFT at 600 K", "by_quantity": ["band gap: PBEsol+DMFT at 600 K, paramagnetic"], "in_general": "Dynamical mean-field theory solves open d shells' density–density repulsion by quantum Monte Carlo, without magnetic order, spin–orbit coupling or correlations between atoms. It starts from DFT, with a fixed U lowering anions' p levels. U is from linear response (±0.5 eV), and J 70% of the atom's. Gaps are mostly within 1 eV of measurement (Fe₂O₃'s is nearly doubled), γ within about threefold. Some Mott insulators stay metallic. This calculation starts from PBEsol's bands. In our tests its gaps on r²SCAN's and PBEsol's bands differed by up to about 0.8 eV, either way. On r²SCAN's its γ was lower in 9 of 10 metals, typically by 15%, and so further below measurement in 8. On r²SCAN's bands over a third of the high-spin oxides of Mn, Fe and Co didn't settle, and so got no values. On PBEsol's, the fluoride MnF₂'s gap is 2 to 4 eV too narrow. Quantum ESPRESSO gives the bands and U. TRIQS gives the orbitals and lattice sums, and w2dynamics the Monte Carlo, which TRIQS repeats. Our own scripts run the loop, fit the self-energy, and derive gaps, masses and γ.", "caveats": ["A broad band may give none, though it holds many states. The gap is found from a self-energy that is continued from imaginary frequencies, so gaps that differ by under about 0.4 eV may differ only by noise.", "Hund's coupling, the double counting and the use of a U on anions were chosen here to suit measured gaps, masses and heat capacities, perhaps including this crystal's."]}, "values": {"paramagnet's_state_by_DMFT_(insulator_semimetal_bad_metal_damped_metal_or_Fermi_liquid)": "insulator", "paramagnet's_gap_by_DMFT_in_eV": 2.1, "magnetic_ions'_share_of_the_states_at_the_poorer_edge_of_the_gap_by_DMFT_taken_as_0_if_there_is_no_gap_or_a_wide_band_sets_it_in_%": 0, "mass_enhancement_by_DMFT": null, "electronic_heat_capacity_coefficient_γ_by_DMFT_per_formula_unit_in_mJ/(mol_K²)": null, "paramagnet's_largest_lasting_local_moment_along_one_axis_by_DMFT_in_μB": 0, "largest_instantaneous_local_moment_along_one_axis_by_DMFT_in_μB": 1.48}, "structure": {"cell": {"a": 14.051, "b": 5.366, "c": 9.02}, "sites": [["Ba", "4c", 0.0784, 0.25, 0.199], ["V", "4c", 0.2868, 0.25, 0.4404], ["V", "4c", 0.3391, 0.25, 0.0313], ["Se", "4c", 0.1021, 0.25, 0.7798], ["O", "4c", 0.2754, 0.25, 0.1878], ["O", "4c", 0.3043, 0.25, 0.614], ["O", "4c", 0.451, 0.25, 0.079], ["O", "4c", 0.4851, 0.25, 0.7373], ["O", "8d", 0.112, 0.0041, 0.9061], ["O", "8d", 0.1932, 0.0133, 0.4226]], "relaxed_in": "r²SCAN", "starting_structure": "a measured one from the Crystallography Open Database"}, "notes_on_the_results": {"notes": ["DFT+DMFT of the paramagnet at 600 K, by w2dynamics and TRIQS on Quantum ESPRESSO's PBEsol bands without spin. A fixed U, from linear response in other compounds, acts on the p shells: 8 eV on O and 3 eV on Se. The d shells have U from linear response and J at 70% of the free atom's: 5.6 and 0.64 eV for V1; 5.3 and 0.64 eV for V2.", "The paramagnet is an insulator, with a gap of 2.1 eV, where the bands have a gap of 1.9 eV. In their nearest 0.5 eV, the main bodies of states are 2% V1 d and 0% V2 d on the filled side and 78% V1 d and 5% V2 d on the empty one.", "V1's d shell holds 2.53 electrons with its share of the bonds (2.76 in the bands), and that number fluctuates by ±0.99. Electrons in each orbital (x lies along a, and z at right angles to a and b): dx²−y² 0.32; dyz 0.53; dxz 0.56; dxy 0.53; dz² 0.58.", "V1's moment is 1.46 μB at any instant, as a root mean square along one axis, and 0.00 μB of that lasts rather than being screened. Its d states peak at about −4.7, +1.2, +2.1, +3.5 and +4.9 eV from the middle of the gap.", "V2's d shell holds 2.62 electrons with its share of the bonds (2.83 in the bands), and that number fluctuates by ±1.02. Electrons in each orbital, lowest level first: e 0.47; e 0.49; t₂ 0.54; t₂ 0.54; t₂ 0.57.", "V2's moment is 1.48 μB at any instant, as a root mean square along one axis, and 0.00 μB of that lasts rather than being screened. Its d states peak at about −3.5, +2.7 and +4.1 eV from the middle of the gap. Peaks that lie over 1 eV away are rough, and may merge. A broad band may give none, though it holds many states. The gap is found from a self-energy that is continued from imaginary frequencies, so gaps that differ by under about 0.4 eV may differ only by noise."]}, "run_times": {"this_calculation": ["Quantum ESPRESSO, DFPT@PBEsol linear-response Hubbard U with its ground state (48 atoms, 2 perturbed atoms, coarse k- and q-meshes): 62 min on 16 vCPUs (AMD EPYC)."]}}